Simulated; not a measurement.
{"formula": "Pd2HfGa", "space_group": "Fm-3m", "property": "relaxed structure and ground state", "method": {"name": "PBE0", "program": "dft", "in_general": "The crystal is relaxed with density functional theory in a plane-wave PAW code, using PBE0, a hybrid functional with a quarter of exact exchange, with spin. DFT starts from a learned potential's guess (PET-MAD or PET-OMat) where that lies near the starting structure, and from the starting structure too where the guess goes far. A few collinear magnetic orders are tried wherever a moment survives, and the relaxation keeps the starting symmetry unless such an order lowers it. All this is at 0 K, for perfectly ordered crystals, without zero-point energy, spin–orbit coupling, a Hubbard U or long-range dispersion forces. Here r²SCAN relaxes each crystal first and searches its magnetic orders. PBE0 then relaxes it again on a coarser k-mesh, and its energy is corrected to the usual mesh by the change that r²SCAN shows between the two. In HSE06, where we tested it, that leaves an error of about 2 meV per atom in an insulator, and up to 20 in a metal. Where both functionals give a crystal no moments and a gap of over 0.15 eV, and r²SCAN shows that the coarser mesh displaces its structure, that is corrected in the same way."}, "notes": ["PBE0 began from r²SCAN's result, and ran on a coarser k-mesh. Its energy is corrected to the usual mesh by the change that r²SCAN shows between the two, which in a metal leaves it uncertain by 5 to 20 meV per atom."], "values": {"volume_Å3_per_atom": 16.27, "density_g_per_cm3": 11.76, "formation_energy_eV_per_atom": -0.874, "band_gap_eV": 0.0, "magnetic_order": "none"}, "structure": {"cell": {"a": 6.385}, "sites": [["Pd", "8c", 0.25, 0.25, 0.25], ["Hf", "4a", 0, 0, 0], ["Ga", "4b", 0.5, 0.5, 0.5]], "relaxed_in": "PBE0", "starting_structure": "a calculated one from the Alexandria database", "before_relaxation": {"space_group": "Fm-3m", "cell": {"a": 6.421}, "sites": [["Pd", "8c", 0.25, 0.25, 0.25], ["Hf", "4a", 0, 0, 0], ["Ga", "4b", 0.5, 0.5, 0.5]]}}, "notes_on_the_results": {"notes": ["Relaxed Pd₂HfGa: space group Fm-3m, 4 atoms in the primitive cell, 16.27 Å³ per atom, 11.76 g/cm³", "Neighbours: Pd has 4 Hf at 2.76 Å, 4 Ga at 2.76 Å and 6 Pd at 3.19 Å. Hf has 8 Pd at 2.76 Å and 6 Ga at 3.19 Å. Ga has 8 Pd at 2.76 Å and 6 Hf at 3.19 Å.", "Formation energy: −0.874 eV per atom, from fcc Pd (space group Fm-3m, ferromagnetic in the lowest state that our search found in PBE0, unlike the real metal), hcp Hf (space group P6_3/mmc) and α-Ga (space group Cmce).", "Magnetism: no moments. No lower state with moments came from a search in r²SCAN, or from a start with high spins in PBE0.", "r²SCAN had relaxed the crystal to 16.20 Å³ per atom.", "Band gap (PBE0): none, so it is a metal."]}, "run_times": {"this_calculation": ["The learned potential PET-MAD, first guess at the structure, which DFT may not use (4 atoms): 13 s on 4 vCPUs (Intel Xeon).", "r²SCAN single point, 6 runs (4 atoms): from 5 s (8×8×8 k-mesh, spin-polarised, light settings) to 16 s (15×15×15 k-mesh) on 4 vCPUs (Intel Xeon), summing to 48 s.", "r²SCAN relaxation, 2 runs (4 atoms, 4 steps): 8 s (8×8×8 k-mesh) and 17 s (15×15×15 k-mesh) on 4 vCPUs (Intel Xeon).", "PBE0 single point, 3 runs (4 atoms, 7×7×7 k-mesh): from 43 s to 92 s (spin-polarised) on 16 vCPUs, summing to 3.5 min.", "PBE0 relaxation (4 atoms, 7×7×7 k-mesh, 4 steps): 3.4 min on 16 vCPUs (Intel Xeon).", "Together these used 1.9 vCPU-hours."]}}